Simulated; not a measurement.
{"formula": "Ra2BiIrO6", "space_group": "Fm-3m", "property": "optical response and colour of a metal", "method": {"name": "r²SCAN", "program": "dft", "known_error": "In our tests on 21 metals, its reflectance near 633 nm missed the measured one by 4 percentage points in the median, but by 19 to 28 in copper, TiN and AuAl₂, and in an earlier test by 38 in VN."}, "notes": ["The spectrum is that of independent particles, without local fields or spin–orbit coupling. The free electrons' damping isn't calculated, but taken as 0.1 eV. The transitions between bands are smeared by 0.1 eV, and their lifetimes, which would smooth peaks and dips, are left out.", "A reflectance is a flat surface's at normal incidence, and the colour is that of its mirror reflection in daylight. They and ε are means over polarisations. The film is free-standing and has that mean ε, and the sunlight is AM1.5G. The sphere is far smaller than the wavelength, and a value for a range is a mean over photon energy.", "These are the figures of the magnetic order that is given, and can change much with that order. The plasma energy and colour can be far off if the moments are false.", "The lowest plasmon is taken as the first energy at which ε₁ rises through zero with an ε₂ under 2, or under 5 if that zero is sharp. The strongest peak of energy loss can lie far higher.", "The remaining notes are on the crystal's structure and ground state.", "Nearly all the compounds of Ra from which the hull is built are copies of like elements' compounds, so a missing competing phase is likelier than usual.", "Without a U, r²SCAN can turn an insulating oxide or halide with moments into a metal.", "The magnetic orders were compared without spin–orbit coupling, which is strong on Ir, and can change which is lowest.", "r²SCAN can give a metal moments that are too large, or that the real one lacks, and can choose the wrong order."], "values": {"unscreened_plasma_energy_of_free_electrons_eV": 0.94, "lowest_plasmon_eV": 0.72, "interband_onset_eV": null, "width_of_clear_window_above_plasmon_eV": 1.42, "reflectance_percent": {"450 nm": 32, "550 nm": 27, "633 nm": 23, "650 nm": 22}, "permittivity_at_633_nm": {"ε1": 8.1, "ε2": 0.41}, "interband_ε2": {"0.5 eV": 2.9, "0.75 eV": 0.2, "1 eV": 0.46, "1.25 eV": 0.57, "1.5 eV": 0.44, "2 eV": 0.45, "3 eV": 7.9, "5 eV": 3.5}, "colour_CIELAB": {"L*": 59, "a*": -1, "b*": -7, "C*": 7}, "sunlight_absorbed_by_an_opaque_piece_percent": 76, "daylight_through_a_10_nm_film_percent": 71, "absorption_of_a_small_sphere_in_water_um2_per_um3": {"400 to 700 nm": 4.9, "700 to 1350 nm": 0.89}, "mean_interband_ε2_from_800_to_2500_nm": 0.57}, "structure": {"cell": {"a": 8.576}, "sites": [["Ra", "8c", 0.25, 0.25, 0.25], ["Bi", "4a", 0, 0, 0], ["Ir", "4b", 0.5, 0.5, 0.5], ["O", "24e", 0.2689, 0, 0]], "relaxed_in": "r²SCAN", "starting_structure": "a guess, made by putting other elements into another crystal's structure, with its cell estimated from like compounds, by learned potentials and a fit to DFT's volumes"}, "ground_state": {"method": "r²SCAN", "program": "dft", "energy_above_hull_meV_per_atom": 16, "magnetic_order": "ferromagnetic"}, "notes_on_the_results": {"notes": ["With the transitions between bands, the lowest plasmon lies at 0.72 eV, where the mean ε₁ rises through zero and ε₂, with the free electrons' part, is 0.45.", "Up to 8 eV, the mean ε₂ of the transitions between bands has local peaks of 0.58 at 1.3 eV, 8.4 at 3.1 eV and 4.2 at 6.1 eV. It is already over 1 at 0.3 eV, the lowest energy that is looked at, so no onset is given. But it falls under 1 higher up. Counting only energies below 5 eV, it stays there longest from 0.59 eV, and that stretch ends at 2.14 eV. It stays under 1 from the plasmon up to 2.14 eV, which is a clear window of 1.42 eV.", "Between 0.5 and 5 eV, a small sphere of it in water absorbs with its most prominent peak at 0.62 eV, where its cross-section for each volume is 64 μm² per μm³ and ε is −3.4 + 1.0i. The sphere's plasmon needs ε₁ near −3.5 and a small ε₂.", "The remaining notes are on the crystal's structure and ground state.", "The crystal's relaxation began in space group P-1 with 10 atoms in the primitive cell, and ended within 0.03 Å of the higher symmetry of space group Fm-3m.", "Spin–orbit coupling takes the ground state's density of states at the Fermi level from 0.35 to 0.15 per eV per atom."]}, "run_times": {"this_property": ["r²SCAN single point with independent-particle optics (10 atoms, 8×8×8 k-mesh, 63 empty bands, k·p interpolation between the k-points, spin-polarised): 2.4 h on 16 vCPUs (Intel Xeon)."]}}